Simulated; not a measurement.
{"formula": "Sr2InTaO6", "space_group": "P2_1/c", "property": "point defect", "of": {"defect": "interstitial H"}, "method": {"name": "r²SCAN supercell at one k-point, searched from several starting structures in PBEsol, corrected for its size, and set against HSE06's band edges", "program": "VASP 6.6.1, with our DFT code for the band edges and the permittivity, and pydefect 0.10.1 for the correction", "known_error": "Hydrogen's levels were 0.07 eV from measured ones on average in eight semiconductors, though in wide gaps it came out deep where a shallow state is also seen; formation energies were 0.5 eV off for Schottky and Frenkel pairs, nearly all in halides, and a like calculation of neutral oxygen vacancies was 0.8 eV off."}, "notes": ["Charges from +1 to −1 were calculated, in a supercell of 80 atoms whose images lie 11.5 Å apart. There, at one mean-value k-point, away from Γ, VASP relaxed eleven defect structures with PBEsol, and then, with r²SCAN, the best at each charge that the defect held. A relaxation stops, often at its first step in the second functional, once it is predicted to gain under 4 meV more in the first or 8 meV in the second, and that gain is counted. One that runs out of steps may have up to 50 meV left. The size correction (after Kumagai and Oba) uses a static permittivity of 20 to 23 by axis.", "Only its likeliest places were calculated, so a lower one may have been missed. Only the nearest neighbours are listed, so longer bonds may be left out. In such a compound of Ta, HSE06's gap may be too wide as well as too narrow, and the levels' depths err with it. The edges' error also passes into the formation energies of charged states, and of those with a shallow or localised carrier.", "The remaining notes are on the crystal's structure and ground state.", "In a wide-gap oxide of Ti, V, Nb, Ta, Mo or W, the gap in r²SCAN is typically 0 to 15% below the measured edge of absorption, by our tests."], "caution": "Some of these results are doubtful; see the notes after them.", "structure": {"cell": {"a": 5.735, "b": 5.766, "c": 9.933, "beta": 125.19}, "sites": [["Sr", "4e", 0.2555, 0.0292, 0.7496], ["In", "2a", 0, 0, 0], ["Ta", "2d", 0.5, 0, 0.5], ["O", "4e", 0.1913, 0.0158, 0.2606], ["O", "4e", 0.2623, 0.7064, 0.0352], ["O", "4e", 0.3327, 0.2264, 0.0375]], "relaxed_in": "r²SCAN", "starting_structure": "a measured one from the Crystallography Open Database"}, "values": {"host_band_gap_eV": 5.84, "stable_charges": [1, -1], "transition_levels": [{"charges": "+1/-1", "above_valence_band_eV": 4.28, "below_conduction_band_eV": 1.56}], "formation_energy_with_fermi_level_at_valence_band_top_eV": {"+1": -1.78, "-1": 6.78}, "formation_energy_with_fermi_level_in_mid_gap_eV": 1.14, "growth_for_these_energies": {"favours_the_defect": "most", "chemical_potentials_from_elements_at_0_K_eV": {"H": -0.71}, "in_equilibrium_with": ["H₂ gas at 1000 K and 1 bar"]}}, "ground_state": {"method": "r²SCAN", "program": "our DFT code", "energy_above_hull_meV_per_atom": 0, "magnetic_order": "none"}, "notes_on_the_results": {"notes": ["Aligned by the mean electrostatic potential, HSE06's valence-band top lies 0.76 eV below r²SCAN's, and its conduction-band bottom 0.31 eV above r²SCAN's, whose gap is 4.78 eV with the supercell's settings. These values leave out spin–orbit coupling, which narrows the ground state's gap by 0.03 eV. Unless it is said below, a deep level stays put while those edges move, so its depth changes by that edge's shift.", "The level (+1/−1) takes more than one electron at once (negative U), and there the charge 0 lies 0.63 eV higher with its electron self-trapped (and its self-interaction taken out).", "At a charge of +1, it has 1 O at 0.99 Å. At a charge of −1, it has 1 Ta at 1.81 Å, 2 O at 2.08 to 2.11 Å and 2 Sr at 2.27 to 2.41 Å.", "These further numbers aren't settled. The distortion that traps the electron costs 1.03 eV, so that its light would peak at 3.87 eV.", "With the Fermi level at the valence-band top, the formation energy is 3.12 eV at a charge of 0. By these runs that charge is never stable.", "H₂ is taken as no richer than at 1000 K and 1 bar, and all else is at 0 K. Steam and hydrogen's other gaseous compounds are counted only as solids at 0 K, so in a crystal that hydrogen reduces easily the true formation energy is higher. With the Fermi level less than 1.78 eV above the valence-band top its energy is below zero, so it would form until it had pushed the Fermi level back."]}, "run_times": {"this_property": ["Our DFT code, r²SCAN single point (20 atoms, 36 k-points): 16 s on 4 vCPUs (Intel Xeon).", "Our DFT code, HSE06 single point with band energies (20 atoms, 24 k-points, bands at 6 k-points): 62 s on 16 vCPUs (AMD EPYC).", "Our DFT code, r²SCAN single point with band energies (20 atoms, 64 k-points, bands at 4 k-points): 21 s on 4 vCPUs (Intel Xeon).", "Our DFT code, r²SCAN DFPT Γ-point phonons, permittivity and Born charges with their ground state (20 atoms, 36 k-points, further k-points of its own for the field's response): 56 s on 16 vCPUs (AMD EPYC).", "pydefect, finite-size charge corrections, 18 runs: 2 to 3 s each on 4 vCPUs, summing to 39 s.", "Its runs, timed or not, include those on the perfect crystal, and any on an element, but not those behind its hull of competing phases."]}}